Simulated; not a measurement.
{"formula": "Rb4Ag3F10", "space_group": "I4/mmm", "property": "relaxed structure and formation energy", "method": {"name": "r²SCAN", "program": "dft", "known_error": "On oxides and halides in our tests, it missed measured formation enthalpies by 0.07 eV per atom and volumes by 1% on average. Its competing phases and elements may have used any of our builds. Put on one zero, their energies agreed within 0.13 meV per atom in nine of ten, but about one magnetic run in fifty ended in another state."}, "notes": ["A learned potential took the relaxation's first steps, and DFT finished it. No distortion of lower symmetry was looked for, except any that an order of spins or orbitals brings, so the crystal may be unstable against one.", "The hull is built from a list of measured and predicted phases of these elements, in the same method. Most of those were relaxed by a learned potential and then loosely by DFT, which in a few left the potential's cell as it was.", "In our tests the cohesive energies of 22 transition metals missed by 0.4 eV per atom on average, and a compound carries its elements' errors in proportion.", "The states at the Fermi level are averaged over about 0.1 eV.", "A label such as Rb1 counts that element's sites, in the structure's order.", "The formation energy is relative to bcc Rb, fcc Ag and F₂ molecules.", "Our list of phases has no other structure of this formula, so none was compared.", "Without a U, r²SCAN can turn an insulating oxide or halide with moments into a metal.", "r²SCAN can give a metal moments that are too large, or that the real one lacks, and can choose the wrong order."], "caution": "Some of these results are doubtful; see the notes after them.", "structure": {"cell": {"a": 4.366, "c": 31.028}, "sites": [["Rb", "4e", 0, 0, 0.2983], ["Rb", "4e", 0, 0, 0.4313], ["Ag", "2a", 0, 0, 0], ["Ag", "4e", 0, 0, 0.1395], ["F", "4c", 0, 0.5, 0], ["F", "4e", 0, 0, 0.0698], ["F", "4e", 0, 0, 0.2099], ["F", "8g", 0, 0.5, 0.138]], "relaxed_in": "r²SCAN", "before_relaxation": {"source": "a calculated one from the Alexandria database", "space_group": "I4/mmm", "cell": {"a": 4.437, "c": 31.72}, "sites": [["Rb", "4e", 0, 0, 0.2975], ["Rb", "4e", 0, 0, 0.4311], ["Ag", "2a", 0, 0, 0], ["Ag", "4e", 0, 0, 0.1396], ["F", "4c", 0, 0.5, 0], ["F", "4e", 0, 0, 0.0694], ["F", "4e", 0, 0, 0.2103], ["F", "8g", 0, 0.5, 0.1382]]}}, "values": {"formation_energy_eV_per_atom": -2.16, "energy_above_hull_meV_per_atom": 2, "cohesive_energy_eV_per_atom": 3.36, "band_gap_eV": 0.0, "states_at_fermi_level_per_eV_per_atom": 0.24, "unenhanced_sommerfeld_coefficient_mJ_per_K2_per_mol_of_atoms": 0.57, "density_g_per_cm3": 4.8, "volume_Å3_per_atom": 17.4, "magnetic_order": "ferrimagnetic", "kind_of_order_is_decided_in_this_method": false, "net_moment_μB_per_formula_unit": 0.67, "dimensions_of_bonding": 3, "is_polar": false, "nearest_neighbours_Å": {"Ag–F": 2.16, "Rb–F": 2.75}, "neighbours": {"Rb1": "9 F (1 at 2.75, 4 at 2.94 and 4 at 3.10 Å)", "Rb2": "12 F (4 at 3.05, 4 at 3.06 and 4 at 3.09 Å) [RbF₁₂ cuboctahedron]", "Ag1 and Ag2": "6 F at 2.16 to 2.18 Å [AgF₆ octahedron]", "F1, F2 and F4": "2 Ag at 2.16 to 2.18 Å (177 to 180° apart) and 4 Rb at 2.94 to 3.09 Å", "F3": "1 Ag at 2.18 Å and 5 Rb (1 at 2.75 and 4 at 3.10 Å)"}, "shortest_distances_of_other_pairs_Å": {"Rb–Ag": 3.64}, "lowest_mixture_of_other_formulas": [{"formula": "RbAgF3", "space_group": "I4/mcm", "share_of_atoms": 0.882, "formation_energy_eV_per_atom": -2.067, "structure_is_from": "the Materials Project"}, {"formula": "RbF", "space_group": "Fm-3m", "share_of_atoms": 0.118, "formation_energy_eV_per_atom": -2.87, "structure_is_from": "the Materials Project"}], "energy_above_that_mixture_meV_per_atom": 2}, "notes_on_the_results": {"notes": ["Through its 6 F, Ag1 shares corners with 6 Ag (Ag–F–Ag 180°). Through its 6 F, Ag2 shares corners with 5 Ag (Ag–F–Ag 177 to 180°). That count leaves out Rb.", "The relaxed crystal is itself among the listed phases, one from Alexandria.", "The magnetic order is undecided, since the lowest states are too close to rank with confidence.", "Its electrons could fill whole bands, but these overlap the next by at least 1.47 eV."]}, "run_times": {"relaxation_and_ground_state": ["The learned potential PET-MAD, first guess at the structure, which DFT may not use (17 atoms): 10 s on 4 vCPUs (Intel Xeon).", "r²SCAN single point, 5 runs (17 atoms): from 14 s (128 k-points, light settings) to 53 s (128 k-points, spin-polarised, light settings) on 4 vCPUs (Intel Xeon), summing to 2.6 min.", "r²SCAN single point, 12 runs (spin-polarised): from 9 s (17 atoms, 200 k-points, light settings) to 5.7 min (68 atoms, 128 k-points, light settings) on 16 vCPUs, summing to 9.5 min.", "r²SCAN relaxation, 5 runs (spin-polarised): from 18 s (17 atoms, 144 k-points, 6 steps) to 1.7 min (34 atoms, 196 k-points, 5 steps) on 16 vCPUs, summing to 5.0 min.", "r²SCAN single point with band energies (17 atoms, 392 k-points, bands at 91 k-points, spin-polarised): 67 s on 16 vCPUs (Intel Xeon).", "Together these used 4.3 vCPU-hours."]}}